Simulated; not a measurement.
{"formula": "AgSnO(AsO4)", "space_group": "C2/c", "property": "point defect", "of": {"defect": "Dy on Ag's site"}, "method": {"name": "r²SCAN supercell at one k-point, searched from several starting structures in PBEsol, corrected for its size, and set against HSE06's band edges, with the 4f electrons of Dy held in the core, as many as Dy³⁺ has", "program": "VASP 6.6.1, with our DFT code for the band edges and the permittivity, and pydefect 0.10.1 for the correction", "known_error": "This sort of defect wasn't checked systematically, but donors' levels deeper than 0.1 eV were 0.4 eV from measured ones on average, and anion vacancies' 0.6 eV; any level at which the 4f shell of Dy gains or loses an electron is missing, and so is any charge that needs one; formation energies were 0.5 eV off for Schottky and Frenkel pairs, nearly all in halides, and a like calculation of neutral oxygen vacancies was 0.8 eV off."}, "notes": ["Charges from +2 to 0 were calculated, in a supercell of 80 atoms whose images lie 10.4 Å apart. There, at one mean-value k-point, away from Γ, VASP relaxed ten defect structures with PBEsol, and then, with r²SCAN, the best at each charge that the defect held. A relaxation stops, often at its first step in the second functional, once it is predicted to gain under 4 meV more in the first or 8 meV in the second, and that gain is counted. One that runs out of steps may have up to 50 meV left. The size correction (after Kumagai and Oba) uses a static permittivity of 9.2 to 11.6 by axis.", "Only the nearest neighbours are listed, so longer bonds may be left out.", "The remaining notes are on the crystal's structure and ground state.", "r²SCAN puts Cu's and Ag's filled d levels too high, so such a compound's gap is typically 0.8 to 1.5 eV too narrow, and can close."], "caution": "Some of these results are doubtful; see the notes after them.", "structure": {"cell": {"a": 6.998, "b": 9.05, "c": 7.32, "beta": 114.95}, "sites": [["Ag", "4e", 0, 0.3321, 0.25], ["Sn", "4a", 0, 0, 0], ["As", "4e", 0, 0.6819, 0.25], ["O", "4e", 0, 0.0788, 0.25], ["O", "8f", 0.1032, 0.2114, 0.6235], ["O", "8f", 0.1838, 0.4315, 0.9159]], "relaxed_in": "r²SCAN", "starting_structure": "a calculated one from the Alexandria database"}, "values": {"host_band_gap_eV": 2.3, "stable_charges": [2, 1, 0], "further_charges_may_be_stable": true, "transition_levels": [{"charges": "+2/+1", "above_valence_band_eV": 2.13, "below_conduction_band_eV": 0.17, "kind": "shallow donor"}, {"charges": "+1/0", "above_valence_band_eV": 2.25, "below_conduction_band_eV": 0.04, "kind": "shallow donor"}], "formation_energy_with_fermi_level_at_valence_band_top_eV": {"+2": -1.03, "+1": 1.09, "0": 3.35}, "formation_energy_with_fermi_level_in_mid_gap_eV": 1.26, "growth_for_these_energies": {"chemical_potentials_from_elements_at_0_K_eV": {"Dy": -9.81, "Ag": 0.0}, "in_equilibrium_with": ["elemental Ag", "solid SnO₂ from the Materials Project", "solid SnAs₂O₇ (structure by analogy)", "solid Ag₃AsO₄ (structure by analogy)", "solid DyAsO₄ from the Materials Project"]}}, "ground_state": {"method": "r²SCAN", "program": "our DFT code", "energy_above_hull_meV_per_atom": 2, "magnetic_order": "none"}, "notes_on_the_results": {"notes": ["Aligned by the mean electrostatic potential, HSE06's valence-band top lies 0.92 eV below r²SCAN's, and its conduction-band bottom 0.35 eV above r²SCAN's, whose gap is 1.02 eV with the supercell's settings. These values leave out spin–orbit coupling, which narrows the ground state's gap by 0.05 eV. Unless it is said below, a deep level stays put while those edges move, so its depth changes by that edge's shift.", "The level (+2/+1) is shallow: no deeper state of its electron was found by a search that began in PBEsol, and a hydrogen-like model with a calculated band mass of 0.32 free-electron masses binds it by roughly 0.17 eV. The level (+1/0) is shallow: no deeper state of its electron was found by a search that began in PBEsol, and a hydrogen-like model with a calculated band mass of 0.32 free-electron masses binds it by roughly 0.043 eV.", "At a charge of +2, it has 7 O at 2.20 to 2.40 Å, where Ag had 7 O at 2.29 to 2.74 Å.", "By these energies the crystal can't form from O₂ at 1000 K and 1 bar (−1.10 eV for O), so, of the growths that its competing phases allow, the one that needs the least of that gas is taken, whether or not it is the best. These energies put the crystal 2 meV per atom above its competing phases of other formulas, which is within the functional's error, so it is taken as level with them, which narrows the chemical potentials' range or fixes them.", "The 4f electrons of Dy are held in the core, so any band edge, level or trapping that they would bring is left out. No run was made at a negative charge, since the search stops where PBEsol shows no level of the defect's own for more electrons, so such a state isn't ruled out.", "With the Fermi level less than 0.52 eV above the valence-band top its energy is below zero, so it would form until it had pushed the Fermi level back."]}, "run_times": {"this_property": ["Our DFT code, r²SCAN single point (16 atoms, 45 k-points): 6 s on 4 vCPUs (AMD EPYC).", "Our DFT code, HSE06 single point with band energies (16 atoms, 84 k-points, bands at 2 k-points): 1.9 min on 16 vCPUs (AMD EPYC).", "Our DFT code, r²SCAN single point with band energies (16 atoms, 100 k-points, bands at 4 k-points): 13 s on 4 vCPUs (AMD EPYC).", "Our DFT code, r²SCAN DFPT Γ-point phonons, permittivity and Born charges with their ground state (16 atoms, 120 k-points, further k-points of its own for the field's response): 1.8 min on 16 vCPUs (AMD EPYC).", "pydefect, finite-size charge corrections, 7 runs: 2 to 3 s each on 4 vCPUs (AMD EPYC), summing to 16 s.", "Its runs, timed or not, include those on the perfect crystal, and any on an element, but not those behind its hull of competing phases."]}}